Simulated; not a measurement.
{"formula": "Sr2InTaO6", "space_group": "P2_1/c", "property": "point defect", "of": {"defect": "Pr on Sr's site"}, "method": {"name": "r²SCAN supercell at one k-point, searched from several starting structures in PBEsol, relaxed in VASP, given its energies by single points in our DFT code, corrected for its size, and set against HSE06's band edges, with the 4f electrons of Pr held in the core, as many as Pr³⁺ has", "program": "VASP 6.6.1 for the supercells' structures, with our DFT code for their energies, our DFT code for the band edges and the permittivity, and pydefect 0.10.1 for the correction", "known_error": "This sort of defect wasn't checked systematically, but donors' levels deeper than 0.1 eV were 0.4 eV from measured ones on average, and anion vacancies' 0.6 eV; any level at which the 4f shell of Pr gains or loses an electron is missing, and so is any charge that needs one; formation energies were 0.5 eV off for Schottky and Frenkel pairs, nearly all in halides, and a like calculation of neutral oxygen vacancies was 0.8 eV off. All those tests but the oxygen vacancies' had VASP's energies for the supercells, and not our DFT code's. The cells weren't relaxed again in our DFT code, which would usually change the energies only slightly. A capture's relaxation and emission peak are more sensitive to that."}, "notes": ["Charges from +1 to −1 were calculated, in a supercell of 80 atoms whose images lie 11.5 Å apart. There, at one mean-value k-point, away from Γ, VASP relaxed eleven defect structures with PBEsol, and then, with r²SCAN, the best at each charge that the defect held. A relaxation stops, often at its first step in the second functional, once it is predicted to gain under 4 meV more in the first or 8 meV in the second, and that gain is counted. One that runs out of steps may have up to 50 meV left. The size correction (after Kumagai and Oba) uses a static permittivity of 20 to 23 by axis.", "The competing phases have Pr only as trivalent, so a real phase with another valence could raise the defect's least cost.", "The 4f electrons of Pr are held in the core, so any band edge, level or trapping that they would bring is left out.", "The remaining notes are on the crystal's structure and ground state.", "In a wide-gap oxide of Ti, V, Nb, Ta, Mo or W, the gap in r²SCAN is typically 0 to 15% below the measured edge of absorption, by our tests."], "caution": "Some of these results are doubtful; see the notes after them.", "structure": {"cell": {"a": 5.735, "b": 5.766, "c": 9.933, "beta": 125.19}, "sites": [["Sr", "4e", 0.2555, 0.0292, 0.7496], ["In", "2a", 0, 0, 0], ["Ta", "2d", 0.5, 0, 0.5], ["O", "4e", 0.1913, 0.0158, 0.2606], ["O", "4e", 0.2623, 0.7064, 0.0352], ["O", "4e", 0.3327, 0.2264, 0.0375]], "relaxed_in": "r²SCAN", "starting_structure": "a measured one from the Crystallography Open Database"}, "values": {"host_band_gap_eV": 5.84, "stable_charges": [1, 0, -1], "transition_levels": [{"charges": "+1/0", "above_valence_band_eV": 5.09, "below_conduction_band_eV": 0.76, "kind": "electron localised at the defect"}, {"charges": "0/-1", "above_valence_band_eV": null, "below_conduction_band_eV": null}], "formation_energy_with_fermi_level_at_valence_band_top_eV": {"+1": -3.37, "0": 1.72, "-1": 7.13}, "formation_energy_with_fermi_level_in_mid_gap_eV": -0.45, "growth_for_these_energies": {"favours_the_defect": "most", "chemical_potentials_from_elements_at_0_K_eV": {"Pr": -4.42, "Sr": -3.58}, "in_equilibrium_with": ["elemental In", "solid InO from Alexandria", "solid Pr₃TaO₇ from the Materials Project", "solid PrTaO₄ (structure by analogy)"]}, "unpaired_electrons_outside_4f_shells": {"+1": 0, "0": 1, "-1": 0}, "capture_of_a_carrier": {"charge_before": 0, "captures": "hole", "zero_phonon_line_eV": 5.09, "relaxation_energy_eV": 1.0, "mean_phonon_energy_meV": 76, "huang_rhys_factor": 13.2, "classical_barrier_to_nonradiative_capture_eV": 4.2, "emission_peak_if_radiative_eV": 4.09, "emission_width_at_300_K_eV": 0.68}}, "ground_state": {"method": "r²SCAN", "program": "our DFT code", "energy_above_hull_meV_per_atom": 0, "magnetic_order": "none"}, "notes_on_the_results": {"notes": ["Aligned by the mean electrostatic potential, HSE06's valence-band top lies 0.76 eV below r²SCAN's, and its conduction-band bottom 0.31 eV above r²SCAN's, whose gap is 4.78 eV with the supercell's settings. These values leave out spin–orbit coupling, which narrows the ground state's gap by 0.03 eV. Unless it is said below, a deep level stays put while those edges move, so its depth changes by that edge's shift.", "The formation energies and levels are from single points in our DFT code with r²SCAN, at the same k-point, on the structures that VASP relaxed: the perfect cell's and the defect's at charges of +1, 0 and −1, and also as the trapped electron distorts it. The elements' energies are our DFT code's too, as the chemical potentials are. The structures, the spins, the orbitals that decide which states count and the relaxation that follows a capture are VASP's. So are r²SCAN's own gap and band edges above, and the energy by which the perfect crystal traps a carrier, which therefore compares only roughly with the energies here. Our DFT code holds the 4f electrons of Pr in the core too, with an f projector that was set by agreement with VASP.", "At the level (+1/0) the electron is localised on a single Ta (one with 6 O neighbours). Its energy is taken from the orbital that it fills, in the distorted cell with that orbital empty, since r²SCAN would spread it out, and moves with the conduction-band bottom from r²SCAN to HSE06. The level (0/−1) isn't settled, since if the localised electron comes out too deep, it comes out too near the conduction band. The crossing (+1/−1) doesn't depend on that, and lies 5.25 eV above the valence-band top.", "At a charge of +1, it has 8 O at 2.43 to 2.79 Å, where Sr had 8 O at 2.52 to 2.86 Å. At a charge of −1, it has 8 O at 2.34 to 2.86 Å, where Sr had 8 O at 2.52 to 2.86 Å. At a charge of 0 the defect has the localised electron. 71% of its orbital is on one Ta. The Ta's 6 bonds to O, of 1.97 to 2.02 Å, lengthen by 0.05 Å.", "At a charge of 0 the defect can capture a hole from the valence-band top, which frees 5.09 eV. The atoms then move, by 2.8 amu^½ Å in mass-weighted distance, and give 1.00 eV to phonons, so the emission peaks at 4.09 eV. Of that relaxation, 0.34 eV is the correction for the cell's size, mostly for the ions' polarisation beyond it. The motion and its forces are only those within the cell. By the forces that set off that motion, the phonons' mean energy is 76 meV, and so the Huang–Rhys factor is 13. That makes the band 0.65 eV wide at half its height in the cold, and 0.68 eV at 300 K. The two states' parabolas cross 4.2 eV up, which is the classical barrier to capture without light. Any error in HSE06's gap passes into these energies. Stiff modes rule the phonons' mean energy, so the Huang–Rhys factor is a lower bound. This isn't the light of a transition within Pr's own d or f shells, which wasn't calculated. The hole is taken from its band's edge, though by this method it first traps itself in this crystal, by 0.59 eV, which would lower the zero-phonon line by as much. In our tests in GaN, this method's emission peaks were 0.15 to 0.9 eV too low.", "By this method an electron also traps itself in the perfect crystal, by 0.45 eV, so no more than the rest of its depth binds it to the defect.", "These numbers aren't settled, and are only for information. Counted from the valence-band top, the runs put the level (0/−1) at 5.42 eV.", "O₂ is taken as no richer than at 1000 K and 1 bar, and all else is at 0 K. With the Fermi level less than 3.37 eV above the valence-band top its energy is below zero, so it would form until it had pushed the Fermi level back.", "The charge 0 is stable by only 0.16 eV, which is within this method's error, so it may not be stable at all. Only the nearest neighbours are listed, so longer bonds may be left out. In such a compound of Ta, HSE06's gap may be too wide as well as too narrow, and the levels' depths err with it. The edges' error also passes into the formation energies of charged states, and of those with a shallow or localised carrier."]}, "run_times": {"this_property": ["Our DFT code, r²SCAN single point (20 atoms, 36 k-points): 16 s on 4 vCPUs (Intel Xeon).", "Our DFT code, HSE06 single point with band energies (20 atoms, 24 k-points, bands at 6 k-points): 62 s on 16 vCPUs (AMD EPYC).", "Our DFT code, r²SCAN single point with band energies (20 atoms, 64 k-points, bands at 4 k-points): 21 s on 4 vCPUs (Intel Xeon).", "Our DFT code, r²SCAN DFPT Γ-point phonons, permittivity and Born charges with their ground state (20 atoms, 36 k-points, further k-points of its own for the field's response): 56 s on 16 vCPUs (AMD EPYC).", "pydefect, finite-size charge corrections, 19 runs: 2 to 3 s each on 4 vCPUs, summing to 39 s.", "Our DFT code, r²SCAN single point, 4 runs (80 atoms, 1 k-point): from 51 s (charged cell) to 59 s (spin-polarised) on 16 vCPUs (Intel Xeon), summing to 3.6 min.", "Our DFT code, r²SCAN single point (80 atoms, 1 k-point): 75 s on 4 vCPUs (Intel Xeon).", "Our DFT code, r²SCAN single point with band energies (20 atoms, 64 k-points, bands at 14 k-points): 54 s on 4 vCPUs (Intel Xeon).", "Its runs, timed or not, include those on the perfect crystal, and any on an element, but not those behind its hull of competing phases."]}}